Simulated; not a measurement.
{"formula": "BaSi2O5", "space_group": "Pnma", "property": "electric field gradients and quadrupole couplings", "method": {"name": "r²SCAN", "program": "dft", "known_error": "In our tests on 74 crystals, 83 quadrupole couplings of various elements lay typically 10% from the measured ones, and within 25% four times in five, though small ones can be far off."}, "notes": ["The gradients are for atoms at rest. Vzz is the tensor's principal value of largest size. A coupling is the size of eQVzz/h, for the isotope's tabulated quadrupole moment Q (Stone, IAEA, INDC(NDS)-0833, 2021). A site's number counts its element's sites in the structure's order.", "The remaining notes are on the crystal's structure and ground state.", "The gap in r²SCAN is typically 20 to 30% too narrow, by our tests."], "values": {"sites": {"Ba": {"Vzz_1e21_V_per_m2": 7.6, "asymmetry": 0.55, "isotope": "137Ba", "quadrupole_coupling_size_MHz": 43.3, "highest_NQR_line_MHz": 22.7}, "Si": {"Vzz_1e21_V_per_m2": -3.84, "asymmetry": 0.08}, "O1": {"Vzz_1e21_V_per_m2": 8.01, "asymmetry": 0.15, "Vzz_axis": "along b", "isotope": "17O", "quadrupole_coupling_size_MHz": 4.96, "highest_NQR_line_MHz": 1.48}, "O2": {"Vzz_1e21_V_per_m2": 3.81, "asymmetry": 0.2, "Vzz_axis": "towards a neighbouring Si", "isotope": "17O", "quadrupole_coupling_size_MHz": 2.36, "highest_NQR_line_MHz": 0.702}, "O3": {"Vzz_1e21_V_per_m2": 7.86, "asymmetry": 0.47, "Vzz_axis": "at 20° to its shortest bond (to Si)", "isotope": "17O", "quadrupole_coupling_size_MHz": 4.87, "highest_NQR_line_MHz": 1.4}}}, "structure": {"cell": {"a": 13.557, "b": 7.7, "c": 4.633}, "sites": [["Ba", "4c", 0.0437, 0.25, 0.2152], ["Si", "8d", 0.1834, 0.5481, 0.6378], ["O", "4c", 0.3384, 0.25, 0.0448], ["O", "8d", 0.0865, 0.0375, 0.7619], ["O", "8d", 0.219, 0.0541, 0.3459]], "relaxed_in": "r²SCAN", "starting_structure": "a measured one from the Crystallography Open Database"}, "ground_state": {"method": "r²SCAN", "program": "dft", "energy_above_hull_meV_per_atom": 0, "magnetic_order": "none"}, "notes_on_the_results": {"notes": ["By Löwdin's projections, O1's p orbital along the axis of Vzz holds 1.60 electrons, and the two across it 1.80 each on average; O2's p orbital along the axis of Vzz holds 1.64 electrons, and the two across it 1.74 each on average; O3's p orbital along the axis of Vzz holds 1.60 electrons, and the two across it 1.80 each on average. These counts move charge from anions to cations, so they compare only between sites with like neighbours, and to about 0.03 electron. They can explain a change of tens of percent in a gradient, but no smaller one."]}, "run_times": {"this_property": ["r²SCAN single point with electric field gradients (32 atoms, 108 k-points): 9 s on 16 vCPUs (AMD EPYC).", "r²SCAN single point (32 atoms, 108 k-points): 10 s on 16 vCPUs (AMD EPYC).", "Together these used 5.1 vCPU-minutes."]}}